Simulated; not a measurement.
{"formula": "Ta2IrSe6", "space_group": "C2/m", "property": "one free layer's structure and bands, and the energy to peel it off the crystal", "method": {"name": "r²SCAN+rVV10", "program": "dft", "known_error": "In our tests its exfoliation energies lay within the wide scatter of measurements for three crystals and 35% under the one measurement for a fourth, and of gapless layers only graphene has been compared, whose work function it put 0.3 eV too low."}, "notes": ["The layer's values leave out spin–orbit coupling.", "The shortest contact between the crystal's layers is Se–Se.", "The layer was relaxed with about 14 Å of vacuum between its images, keeping its symmetry, and wasn't tested for distortions or unstable vibrations. Its cell is converged to about 0.3% by its stress, with any steps made between relaxations in fixed cells.", "The space group and the ground state are the bulk crystal's, as are the sizes of the errors in the later notes, though their warnings about the method hold for the layer too."], "values": {"exfoliation_energy_meV_per_Å2": 21.3, "exfoliation_energy_meV_per_atom": 74, "layer_band_gap_eV": 0.0, "layer_states_at_fermi_level_per_eV_per_atom": 0.16, "layer_work_function_eV": 4.4, "layer_magnetic_order": "none", "layer_thickness_between_outermost_nuclei_Å": 3.38, "layer_strain_when_freed_percent": 0.0, "layer_spacing_in_the_crystal_Å": 6.38, "shortest_contact_between_layers_Å": 3.61}, "structure": {"free_layer": {"layer_group_in_its_standard_setting": "c2/m11", "cell": {"a": 3.538, "b": 9.074, "gamma": 101.24}, "columns": ["element", "x", "y", "height_Å"], "atoms": [["Ir", 0.0, 0.0, 0.0], ["Ta", 0.6514, 0.3029, -0.002], ["Ta", 0.3486, 0.6971, 0.002], ["Se", 0.892, 0.784, -1.692], ["Se", 0.5461, 0.0923, -1.613], ["Se", 0.2206, 0.4412, -1.465], ["Se", 0.7794, 0.5588, 1.465], ["Se", 0.4539, 0.9077, 1.613], ["Se", 0.108, 0.216, 1.692]], "relaxed_in": "r²SCAN+rVV10"}, "bulk_crystal": {"cell": {"a": 15.902, "b": 3.538, "c": 7.618, "beta": 110.3}, "sites": [["Ir", "2a", 0, 0, 0], ["Ta", "4i", 0.3501, 0, 0.6974], ["Se", "4i", 0.1674, 0, 0.5639], ["Se", "4i", 0.1697, 0, 0.0761], ["Se", "4i", 0.4858, 0, 0.2267]], "relaxed_in": "r²SCAN+rVV10", "starting_structure": "a calculated one from the Alexandria database"}}, "ground_state": {"method": "r²SCAN+rVV10", "program": "dft", "energy_above_hull_meV_per_atom": 76, "magnetic_order": "none"}, "run_times": {"this_property": ["r²SCAN+rVV10 single point, 11 runs (9 atoms): from 10 s (96 k-points, cell with vacuum) to 44 s (1,056 k-points) on 16 vCPUs (AMD EPYC), summing to 5.6 min.", "r²SCAN+rVV10 relaxation in a fixed cell, 3 runs (9 atoms, 96 k-points, cell with vacuum): from 18 s (5 steps) to 20 s (6 steps) on 16 vCPUs (AMD EPYC), summing to 57 s.", "r²SCAN+rVV10 single point with band energies (9 atoms, 96 k-points, bands at 114 k-points, cell with vacuum): 14 s on 16 vCPUs (AMD EPYC).", "Together these used 1.8 vCPU-hours."]}}